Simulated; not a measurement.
{"formula": "Ca2AlNbO6", "space_group": "C2/m", "property": "effective masses", "method": {"name": "r²SCAN without spin–orbit coupling or phonons, as the bare bands' conductivity masses, averaged over each edge's carriers at 300 K", "program": "The DFT code and BoltzTraP2 26.3.1", "known_error": "In our tests against HSE06 with spin–orbit coupling, r²SCAN's mean masses were 8% off for the electrons of 12 semiconductors and 13% off for the holes of nine, which were mostly too light."}, "notes": ["A carrier's mass is the harmonic mean over directions.", "The distance to the next band is the least at one k-point, among the states within 0.1 eV of the edge.", "Coordinates of k are in the reciprocal axes of the conventional cell.", "The remaining notes are on the crystal's structure and ground state.", "In a wide-gap oxide of Ti, V, Nb, Ta, Mo or W, the gap in r²SCAN is typically 0 to 15% below the measured edge of absorption, by our tests."], "structure": {"cell": {"a": 9.301, "b": 5.403, "c": 5.41, "beta": 125.28}, "sites": [["Ca", "4i", 0.2513, 0, 0.7619], ["Al", "2a", 0, 0, 0], ["Nb", "2d", 0, 0.5, 0.5], ["O", "4i", 0.2454, 0, 0.3243], ["O", "8j", 0.0422, 0.2452, 0.7977]], "relaxed_in": "r²SCAN", "starting_structure": "a calculated one from the Alexandria database"}, "values": {"electron_mass_mₑ": 1.4, "electron_masses_by_direction_mₑ": {"along b": 0.79, "at 2° from c": 1.2, "at 2° from the normal to the bc plane": 7.4}, "electron_density_of_states_mass_mₑ": 1.8, "effective_density_of_conduction_states_at_300_K_per_cm3": 6.1e+19, "conduction_bottom_at": "Γ", "distance_to_the_next_conduction_band_eV": 0.1, "hole_mass_mₑ": 1.8, "hole_masses_by_direction_mₑ": {"along b": 1.2, "along c": 1.3, "normal to the bc plane": 20}, "hole_density_of_states_mass_mₑ": 3.6, "effective_density_of_valence_states_at_300_K_per_cm3": 1.7e+20, "valence_top_at": "zone-boundary point k = (1, 0, 0)", "distance_to_the_next_valence_band_eV": 0.21}, "ground_state": {"method": "r²SCAN", "program": "dft", "energy_above_hull_meV_per_atom": 9, "magnetic_order": "none"}, "notes_on_the_results": {"notes": ["The remaining notes are on the crystal's structure and ground state.", "The crystal lies 9 meV per atom above another structure of this formula, one from Alexandria in space group P2_1/c."]}, "run_times": {"this_property": ["r²SCAN single point with band energies (10 atoms, 72 k-points, bands at 150 k-points): 14 s on 4 vCPUs (AMD EPYC).", "r²SCAN single point with band energies, 4 runs (10 atoms, 72 k-points): from 6 s (bands at 259 k-points) to 8 s (bands at 320 k-points) on 16 vCPUs, summing to 29 s.", "BoltzTraP2, band interpolation and Boltzmann transport (10 atoms, 8 bands, 673 irreducible k-points): 16 s on 4 vCPUs (AMD EPYC).", "Together these used 9.7 vCPU-minutes."]}}